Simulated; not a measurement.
{"formula": "Ag7AsS6", "space_group": "P2_13", "property": "relaxed structure and ground state", "method": {"name": "r²SCAN0", "program": "dft", "in_general": "The crystal is relaxed with density functional theory in a plane-wave PAW code, using r²SCAN0, a hybrid of r²SCAN with a quarter of exact exchange, with spin. DFT starts from a learned potential's guess (PET-MAD or PET-OMat) where that lies near the starting structure, and from the starting structure too where the guess goes far. A few collinear magnetic orders are tried wherever a moment survives, and the relaxation keeps the starting symmetry unless such an order lowers it. All this is at 0 K, for perfectly ordered crystals, without zero-point energy, spin–orbit coupling, a Hubbard U or long-range dispersion forces. Here r²SCAN relaxes each crystal first and searches its magnetic orders. r²SCAN0 then relaxes it again on a coarser k-mesh, and its energy is corrected to the usual mesh by the change that r²SCAN shows between the two. In HSE06, where we tested it, that leaves an error of about 2 meV per atom in an insulator, and up to 20 in a metal. Where both functionals give a crystal no moments and a gap of over 0.15 eV, and r²SCAN shows that the coarser mesh displaces its structure, that is corrected in the same way.", "caveats": ["r²SCAN0 is meant for wide gaps. In our tests, those that it put under 5 eV were 0.8 eV too wide on average."]}, "structure": {"cell": {"a": 10.531}, "sites": [["Ag", "4a", 0.3524, 0.3524, 0.3524], ["Ag", "12b", 0.013, 0.2761, 0.014], ["Ag", "12b", 0.0736, 0.9011, 0.7348], ["As", "4a", 0.7496, 0.7496, 0.7496], ["S", "4a", 0.2205, 0.2205, 0.2205], ["S", "4a", 0.4852, 0.4852, 0.4852], ["S", "4a", 0.8688, 0.8688, 0.8688], ["S", "12b", 0.1291, 0.1254, 0.8603]], "relaxed_in": "r²SCAN0", "starting_structure": "a measured one from the Crystallography Open Database", "before_relaxation": {"space_group": "P2_13", "cell": {"a": 10.475}, "sites": [["Ag", "4a", 0.354, 0.354, 0.354], ["Ag", "12b", 0.009, 0.2733, 0.0185], ["Ag", "12b", 0.0746, 0.9034, 0.7349], ["As", "4a", 0.7527, 0.7527, 0.7527], ["S", "4a", 0.2202, 0.2202, 0.2202], ["S", "4a", 0.4868, 0.4868, 0.4868], ["S", "4a", 0.8736, 0.8736, 0.8736], ["S", "12b", 0.1234, 0.1279, 0.8575]]}}, "values": {"volume_Å3_per_atom": 20.85, "density_g_per_cm3": 5.82, "formation_energy_eV_per_atom": -0.233, "band_gap_eV": 2.51, "least_direct_gap_eV": 2.51, "magnetic_order": "none"}, "measured": ["Measured at an unlisted temperature: a = 10.475 Å (Pertlik, Journal of Solid State Chemistry, 1994; COD 9012202). The relaxed volume is 1.6% larger. In the measured cell, the relaxed fractional coordinates put every atom within 0.09 Å of its measured place."], "notes_on_the_results": {"notes": ["Relaxed Ag₇AsS₆: space group P2_13, 56 atoms in the primitive cell, 20.85 Å³ per atom, 5.82 g/cm³", "Neighbours: Ag1 has 2 S at 2.41 and 2.42 Å (180° apart) and 3 Ag at 3.04 Å. Ag2 has 4 S (3 at 2.52 to 2.58 and 1 at 3.14 Å) and 2 Ag at 2.96 and 3.07 Å [AgS₄, with angles of 89 to 132°]. Ag3 has 4 S (1 at 2.52, 1 at 2.60 and 2 at 2.77 Å) and 3 Ag (1 at 2.96, 1 at 3.04 and 1 at 3.07 Å) [AgS₄, with angles of 92 to 133°]. As has 4 S (3 at 2.16 and 1 at 2.17 Å) [AsS₄ tetrahedron]. S1 has 7 Ag (1 at 2.41, 3 at 2.52 and 3 at 3.14 Å). S2 has 7 Ag (1 at 2.42, 3 at 2.53 and 3 at 2.77 Å). S3 and S4 have 1 As at 2.16 to 2.17 Å and 3 Ag at 2.52 to 2.77 Å.", "Formation energy: −0.233 eV per atom, from fcc Ag (space group Fm-3m), grey As (space group R-3m) and orthorhombic S₈ (space group Fddd).", "Magnetism: no moments.", "r²SCAN had relaxed the crystal to 20.73 Å³ per atom.", "Band gap (r²SCAN0): 2.51 eV, direct, at Γ. On this structure r²SCAN's gap is 0.96 eV, and direct. r²SCAN0 is meant for wide gaps. In our tests, those that it put under 5 eV were 0.8 eV too wide on average."]}, "run_times": {"this_calculation": ["The learned potential PET-MAD, first guess at the structure, which DFT may not use (56 atoms): 13 s on 4 vCPUs (AMD EPYC).", "r²SCAN single point, 3 runs (56 atoms): from 36 s (32 k-points) to 2.1 min (3×3×3 k-mesh, spin-polarised) on 16 vCPUs, summing to 3.6 min.", "r²SCAN single point (56 atoms, 4 k-points): 22 s on 4 vCPUs (AMD EPYC).", "r²SCAN relaxation (56 atoms, 3×3×3 k-mesh, 4 steps): 74 s on 16 vCPUs (Intel Xeon).", "r²SCAN0 single point, 2 runs (56 atoms, 4 k-points): 28 to 37 s each on 32 vCPUs.", "r²SCAN0 single point (56 atoms, 4 k-points): 2.2 min on 32 vCPUs (AMD EPYC).", "r²SCAN0 relaxation (56 atoms, 4 k-points, 5 steps): 79 s on 32 vCPUs (AMD EPYC).", "r²SCAN single point with band energies, 2 runs (56 atoms, 3×3×3 k-mesh): 47 s (bands at 3 k-points) and 3.3 min (bands at 31 k-points) on 16 vCPUs (Intel Xeon).", "r²SCAN0 single point with band energies (56 atoms, 4 k-points, bands at 1 k-point): 55 s on 32 vCPUs (AMD EPYC).", "Together these used 5.3 vCPU-hours."]}}